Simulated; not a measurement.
{"formula": "KCeTe4", "space_group": "P4/nbm", "property": "Bader charges", "method": {"name": "r²SCAN+rVV10, with Bader's analysis of the density", "program": "our DFT code", "known_error": "In our tests on over 100 crystals, our DFT code's and VASP's mean charges of an element differed by 0.01 e in the median, and by about 0.3 e at most, in perchlorates, where our DFT code's match a calculation with all the electrons."}, "notes": ["A Bader charge is not an oxidation state: in a salt it's usually smaller, and in an alloy it also counts how the atoms share the space.", "Our own script averages the atoms' charges, and gives any maximum of the density on a bond between two like atoms of a non-metal or metalloid to those atoms.", "The values leave out spin–orbit coupling.", "The remaining notes are on the crystal's structure and ground state.", "r²SCAN leaves the 4f electron of trivalent Ce at the Fermi level, which can make an insulator a metal. A partly filled 4f shell has several states in r²SCAN, and a calculation can end in one that is up to 0.1 eV per atom above the lowest.", "The ground state leaves out spin–orbit coupling, which may narrow or close its gap.", "Beside the open 4f shell of trivalent Ce, Eu or Yb, the gap in r²SCAN+rVV10 usually opens at the 4f levels, and was 4 to 8 times too narrow in our tests on five oxides.", "r²SCAN+rVV10 can choose the wrong magnetic order, or give one to a crystal that really has none."], "caution": "The crystal's structure or ground state is in some doubt; see the notes after the results.", "structure": {"origin_choice": 2, "cell": {"a": 6.948, "c": 8.696}, "sites": [["K", "2a", 0.25, 0.25, 0], ["Ce", "2b", 0.25, 0.25, 0.5], ["Te", "8m", 0.1079, 0.8921, 0.2801]], "relaxed_in": "r²SCAN+rVV10", "starting_structure": "a calculated one from the Open Quantum Materials Database"}, "values": {"mean_charges_e": {"K": 0.8, "Ce": 1.66, "Te": -0.62}, "mean_basin_volumes_Å3": {"K": 22.3, "Ce": 22.0, "Te": 41.4}}, "ground_state": {"method": "r²SCAN+rVV10", "program": "our DFT code", "energy_above_hull_meV_per_atom": 8, "magnetic_order": "ferromagnetic", "kind_of_order_is_decided_in_this_method": false}, "notes_on_the_results": {"notes": ["The remaining notes are on the crystal's structure and ground state.", "The magnetic order is undecided, since the lowest states are too close to rank with confidence."]}, "run_times": {"this_property": ["Our DFT code, r²SCAN+rVV10 single point with Bader charges (12 atoms, 128 k-points, spin-polarised): 84 s on 16 vCPUs (Intel Xeon)."]}}